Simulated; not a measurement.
{"material": "amorphous SiO₂/largely crystalline HfO₂ with an oxide layer of C, at 10.9×10¹⁴ cations/cm²", "family": "thinner and thicker dipole layers between amorphous silica and largely crystalline hafnia", "design": {"dopant": "C", "codopant": null, "share": 50, "cations": 12}, "added_cations_1e14_per_cm2": {"C": 10.88}, "method": "Learned potentials made this structure. NEP89 quenched the two films, and PET-MAD relaxed them, and then, with every mass set to 25 u, melted the middle of the stack at 5000 K, held it at 3200 K for 4.5 ps, cooled it to 1400 K in 9 ps and then to 100 K, and relaxed it. r²SCAN at 500 eV (PAW, Γ point, dipole correction) then relaxed it for up to 12 steps, towards 0.12 eV/Å. Atoms tagged 0 stayed where the potentials put them, and those tagged 2 moved as one body. The undoped stacks' and crystalline oxides' values were calculated beforehand in the DFT code, with the same PAW files. A threshold shift is the vacuum step of a blank, which is the same stack with a layer of HfO₂, less this stack's. In trials with C alone, at eight cations a cell, no chain of bonds joined the silica to the hafnia in 12 of 16 cells. The shift of such a cell is that of two separate faces with the oxide between them, and not of a bonded gate stack. About half of the carbon was free CO₂. The blank's layer has as many cations as this one. What HSE06 adds to the blank is taken from a blank with eight. No cell was tested for whether bonds still join the silica to the hafnia.", "check_against_measurements": "At this dose the method failed its check. With La, Al and Y, mean shifts from the blank were 0.37 V off, where predicting no shift gives 0.29, though the three came out in the measured order. From the stack with no layer, which wasn't the check's zero, they were 0.20 V off. The measured values were interpolated or scaled from other doses, and the other elements and quantities are unchecked at this one. No measured shift was compared for C.", "limits": "There is no silicon channel, gate metal or fixed charge, and the layer was put at the interface by hand. The potentials have no explicit long-range electrostatics. PET-MAD's energies favour large dipoles more than r²SCAN's do, so it probably exaggerates differences between layers. The slab's free faces can set its gap. The melt's height is fixed by an assumed volume for each oxide, which the added thickness mostly repeats.", "note": "This is one small glass. Its step scatters from glass to glass by 0.6 to 1.2 V, depending on the layer, so only the mean of many is a prediction. A state's shares are as the DFT code divides it among the atoms, and another division would give other shares.", "zero_of_the_shifts": "The blank only adds HfO₂ to HfO₂, which should shift nothing, yet its vacuum step lies 0.41 ± 0.05 V from that of the stack with no layer, for an unknown cause. So the zero of these shifts is unsure by about that much, and those from the blank were mostly more negative than the measured ones.", "r2SCAN": {"vacuum_step_hafnia_less_silica_eV": 0.876, "slab_gap_eV": 2.83, "highest_filled_state_shares": {"O": 0.95, "Si": 0.0, "Hf": 0.05, "C": 0.0}, "lowest_empty_state_shares": {"O": 0.9, "Si": 0.09, "Hf": 0.0, "C": 0.01}, "threshold_shift_V": -2.631, "largest_force_left_eV_per_angstrom": 0.384, "dopants": {"C": {"effective_coordination_number": 2.12, "oxygen_bond_angstrom": 1.187, "share_of_its_oxygens_on_Si": 0.0, "share_of_its_oxygens_on_Hf": 0.28}}, "Si_O_Si_bridges": 47, "oxygens_on_one_Si": 2, "O_O_bonds": 1}, "structure_from_the_learned_potentials": {"cell_angstrom": [10.5, 10.5, 32.0], "elements": "O O O O O O O O O Si O O Si Si O Si Si Si O O O O O O O Si O O O O O Si O O O O O O O O O O Si Si Si O Si O O O Si O O O Si Si O O Si Si Si O Si O Si Si O O Si O Si Si O Hf O O Hf Hf Hf O O Hf Hf O O O O Hf O O O O Hf Hf Hf Hf Hf O O O O Hf Hf O O O Hf O Hf O O O Hf Hf O O Hf O O Hf O Hf O O O Hf Hf O O O O O O Hf O O O O O O O O O O C O O O O C C C O O O O O O O C O C C C C O O O O C O O O O O O C O O C", "tags": "011011101101010001010010001001110010000111001101111111010001000001001111211122121221111211221111112221122222122211212222221212211111221222121111111111111111111111111111111111111111", "positions_angstrom": [[2.528, 2.356, 7.682], [2.745, 8.009, 11.025], [9.49, 0.421, 10.556], [9.384, 2.866, 5.409], [2.681, 2.612, 12.184], [0.588, 4.241, 11.638], [9.32, 10.072, 13.167], [5.701, 1.542, 8.067], [4.17, 2.016, 10.128], [1.676, 7.809, 9.834], [9.777, 0.232, 5.679], [0.901, 6.496, 10.311], [1.121, 2.605, 8.456], [9.45, 0.856, 12.122], [4.651, 5.591, 5.139], [5.046, 5.304, 8.293], [5.757, 1.38, 6.454], [9.828, 9.582, 9.703], [10.267, 6.33, 7.495], [8.107, 1.685, 12.525], [6.161, 8.542, 7.797], [0.676, 4.146, 8.299], [4.95, 8.607, 12.281], [8.3, 8.687, 6.127], [2.06, 7.514, 8.28], [2.782, 2.344, 6.063], [3.297, 0.097, 11.702], [6.246, 7.569, 5.354], [6.214, 5.723, 7.262], [9.097, 8.365, 10.506], [0.897, 9.23, 9.798], [10.342, 5.52, 11.003], [2.756, 3.814, 5.375], [6.211, 10.37, 5.98], [6.773, 2.141, 10.365], [10.495, 1.789, 7.614], [9.468, 9.701, 8.133], [2.093, 6.323, 5.97], [4.251, 1.66, 5.841], [4.502, 9.272, 9.711], [1.213, 2.23, 10.014], [6.58, 7.902, 10.343], [6.706, 8.83, 6.3], [8.045, 3.649, 5.995], [3.839, 9.162, 11.212], [5.278, 1.735, 12.483], [3.29, 5.213, 5.958], [7.605, 8.019, 12.69], [0.237, 1.764, 12.426], [4.729, 6.658, 9.115], [3.855, 1.626, 11.664], [5.531, 4.048, 9.156], [6.761, 10.263, 11.499], [9.607, 6.366, 12.181], [1.117, 7.121, 7.009], [6.709, 1.353, 11.772], [1.428, 1.684, 5.414], [7.371, 4.934, 5.167], [9.78, 4.975, 8.261], [1.187, 2.743, 11.558], [6.162, 5.963, 5.656], [6.855, 2.518, 6.019], [9.676, 9.382, 6.562], [8.59, 4.231, 7.435], [10.389, 1.69, 5.983], [5.491, 8.089, 9.171], [3.717, 4.89, 7.488], [0.492, 8.458, 6.317], [6.48, 8.697, 11.747], [9.299, 5.136, 9.805], [5.532, 2.448, 9.379], [9.105, 7.896, 12.068], [3.548, 9.083, 26.861], [1.796, 1.586, 22.726], [2.414, 0.711, 20.957], [5.154, 0.48, 21.198], [1.799, 2.682, 26.431], [1.8, 7.932, 26.428], [0.215, 4.778, 21.223], [7.051, 6.642, 26.797], [10.476, 6.968, 21.185], [3.548, 5.268, 25.33], [5.299, 7.931, 26.429], [2.99, 3.205, 19.748], [4.684, 5.257, 12.2], [3.499, 2.803, 22.791], [6.896, 3.09, 23.055], [0.053, 0.018, 25.33], [1.873, 8.609, 21.311], [2.081, 5.53, 21.118], [0.047, 3.833, 26.854], [5.298, 9.398, 25.041], [3.677, 9.52, 21.632], [5.38, 1.766, 22.757], [5.133, 6.793, 22.791], [10.492, 9.19, 21.654], [3.684, 4.201, 21.362], [5.527, 8.399, 21.622], [0.05, 6.644, 26.797], [3.55, 1.393, 26.803], [1.8, 4.147, 25.039], [6.878, 9.85, 21.317], [3.049, 1.386, 19.221], [8.802, 9.402, 25.037], [1.801, 1.42, 24.849], [8.802, 6.673, 24.843], [8.799, 2.68, 26.423], [0.05, 9.085, 26.855], [6.918, 4.267, 21.554], [7.046, 3.831, 26.85], [5.296, 1.419, 24.843], [7.05, 1.392, 26.794], [8.994, 6.786, 22.699], [1.767, 6.95, 22.692], [5.299, 6.67, 24.845], [1.321, 8.935, 17.804], [5.298, 2.681, 26.424], [8.799, 4.15, 25.036], [8.805, 1.422, 24.841], [0.049, 5.267, 25.329], [1.802, 6.669, 24.845], [7.05, 0.015, 25.328], [0.303, 0.201, 22.939], [3.549, 3.834, 26.856], [3.92, 9.596, 19.404], [7.048, 5.267, 25.328], [3.549, 0.016, 25.334], [0.135, 5.409, 23.171], [8.732, 5.191, 21.3], [5.377, 3.042, 21.039], [3.546, 5.493, 23.178], [3.522, 0.255, 23.23], [1.802, 9.396, 25.037], [8.801, 7.934, 26.425], [6.826, 0.183, 23.108], [3.549, 6.642, 26.8], [0.05, 1.392, 26.8], [5.297, 4.148, 25.034], [5.268, 5.534, 21.206], [7.05, 9.083, 26.854], [0.731, 2.971, 21.766], [3.503, 8.012, 23.032], [7.047, 5.92, 23.085], [10.388, 10.357, 19.825], [0.063, 0.88, 19.162], [9.611, 1.849, 19.074], [8.11, 0.858, 20.474], [2.974, 8.941, 14.848], [3.505, 2.72, 17.046], [3.707, 8.044, 14.9], [5.044, 10.126, 18.954], [0.519, 4.531, 17.754], [10.164, 8.894, 12.878], [8.069, 3.051, 20.048], [8.454, 8.582, 21.745], [0.255, 4.664, 18.848], [7.418, 8.177, 15.935], [1.104, 1.191, 18.504], [9.013, 5.35, 15.335], [6.932, 9.112, 15.455], [7.222, 5.851, 18.505], [0.576, 1.245, 15.607], [8.502, 1.903, 19.94], [4.03, 3.17, 16.108], [5.766, 4.994, 12.524], [8.876, 7.476, 18.445], [0.009, 7.122, 15.312], [0.087, 8.064, 23.338], [4.541, 3.627, 15.183], [9.754, 6.241, 15.308], [2.392, 6.888, 17.622], [6.18, 9.635, 19.163], [1.407, 2.012, 15.343], [10.249, 0.488, 15.892], [4.857, 0.753, 18.337], [4.441, 7.15, 14.98], [1.852, 7.912, 17.716], [6.423, 10.039, 14.978], [6.852, 4.729, 12.831], [8.038, 6.677, 18.467]]}, "structure_after_r2SCAN": {"cell_angstrom": [10.5, 10.5, 32.0], "elements": "O O O O O O O O O Si O O Si Si O Si Si Si O O O O O O O Si O O O O O Si O O O O O O O O O O Si Si Si O Si O O O Si O O O Si Si O O Si Si Si O Si O Si Si O O Si O Si Si O Hf O O Hf Hf Hf O O Hf Hf O O O O Hf O O O O Hf Hf Hf Hf Hf O O O O Hf Hf O O O Hf O Hf O O O Hf Hf O O Hf O O Hf O Hf O O O Hf Hf O O O O O O Hf O O O O O O O O O O C O O O O C C C O O O O O O O C O C C C C O O O O C O O O O O O C O O C", "tags": "011011101101010001010010001001110010000111001101111111010001000001001111211122121221111211221111112221122222122211212222221212211111221222121111111111111111111111111111111111111111", "positions_angstrom": [[2.528, 2.356, 7.682], [2.746, 8.009, 11.028], [9.492, 0.406, 10.565], [9.384, 2.866, 5.409], [2.697, 2.604, 12.176], [0.614, 4.236, 11.621], [9.352, 10.068, 13.183], [5.701, 1.542, 8.067], [4.19, 2.005, 10.136], [1.682, 7.807, 9.836], [9.777, 0.232, 5.679], [0.916, 6.489, 10.305], [1.121, 2.605, 8.456], [9.47, 0.852, 12.131], [4.651, 5.591, 5.139], [5.046, 5.304, 8.293], [5.757, 1.38, 6.454], [9.838, 9.576, 9.705], [10.267, 6.33, 7.495], [8.12, 1.668, 12.532], [6.161, 8.542, 7.797], [0.676, 4.146, 8.299], [4.971, 8.579, 12.27], [8.3, 8.687, 6.127], [2.06, 7.514, 8.28], [2.782, 2.344, 6.063], [3.325, 0.086, 11.716], [6.246, 7.569, 5.354], [6.214, 5.723, 7.262], [9.127, 8.35, 10.51], [0.909, 9.232, 9.792], [10.358, 5.516, 11.002], [2.756, 3.814, 5.375], [6.211, 10.37, 5.98], [6.789, 2.136, 10.366], [10.495, 1.789, 7.614], [9.468, 9.701, 8.133], [2.093, 6.323, 5.97], [4.251, 1.66, 5.841], [4.513, 9.262, 9.722], [1.225, 2.219, 10.008], [6.603, 7.9, 10.332], [6.706, 8.83, 6.3], [8.045, 3.649, 5.995], [3.851, 9.149, 11.222], [5.298, 1.727, 12.483], [3.29, 5.213, 5.958], [7.625, 8.015, 12.678], [0.25, 1.766, 12.412], [4.735, 6.655, 9.119], [3.874, 1.616, 11.672], [5.531, 4.043, 9.149], [6.768, 10.256, 11.49], [9.636, 6.357, 12.186], [1.117, 7.121, 7.009], [6.726, 1.344, 11.775], [1.428, 1.684, 5.414], [7.371, 4.934, 5.167], [9.78, 4.975, 8.261], [1.204, 2.736, 11.551], [6.162, 5.963, 5.656], [6.855, 2.518, 6.019], [9.676, 9.382, 6.562], [8.59, 4.231, 7.435], [10.389, 1.69, 5.983], [5.501, 8.084, 9.175], [3.717, 4.89, 7.488], [0.492, 8.458, 6.317], [6.5, 8.689, 11.742], [9.306, 5.138, 9.807], [5.545, 2.446, 9.382], [9.125, 7.882, 12.075], [3.844, 9.108, 26.928], [2.099, 1.612, 22.801], [2.706, 0.726, 21.026], [5.457, 0.512, 21.259], [2.094, 2.707, 26.498], [2.095, 7.956, 26.495], [0.501, 4.803, 21.308], [7.346, 6.667, 26.864], [10.78, 6.992, 21.261], [3.844, 5.292, 25.397], [5.595, 7.955, 26.496], [3.35, 3.22, 19.72], [4.692, 5.136, 12.206], [3.801, 2.826, 22.818], [7.205, 3.116, 23.099], [0.348, 0.042, 25.397], [2.178, 8.629, 21.381], [2.365, 5.54, 21.169], [0.342, 3.858, 26.921], [5.593, 9.422, 25.108], [3.979, 9.538, 21.712], [5.684, 1.805, 22.824], [5.426, 6.804, 22.863], [10.797, 9.2, 21.733], [3.979, 4.224, 21.39], [5.831, 8.423, 21.712], [0.345, 6.668, 26.864], [3.846, 1.418, 26.87], [2.095, 4.172, 25.106], [7.183, 9.863, 21.409], [3.378, 1.373, 19.31], [9.097, 9.426, 25.104], [2.097, 1.445, 24.916], [9.098, 6.697, 24.91], [9.094, 2.705, 26.49], [0.346, 9.11, 26.922], [7.218, 4.295, 21.607], [7.342, 3.856, 26.917], [5.591, 1.443, 24.91], [7.346, 1.416, 26.861], [9.279, 6.811, 22.771], [2.072, 6.967, 22.765], [5.594, 6.694, 24.912], [1.793, 8.864, 17.545], [5.593, 2.706, 26.491], [9.094, 4.175, 25.103], [9.1, 1.446, 24.908], [0.344, 5.291, 25.396], [2.097, 6.694, 24.912], [7.345, 0.04, 25.395], [0.612, 0.224, 22.987], [3.845, 3.859, 26.923], [4.257, 9.644, 19.455], [7.344, 5.292, 25.395], [3.845, 0.041, 25.401], [0.426, 5.422, 23.231], [9.02, 5.245, 21.335], [5.687, 3.068, 21.08], [3.84, 5.512, 23.231], [3.817, 0.282, 23.291], [2.098, 9.42, 25.104], [9.096, 7.958, 26.492], [7.113, 0.202, 23.176], [3.844, 6.667, 26.867], [0.345, 1.417, 26.867], [5.592, 4.173, 25.101], [5.547, 5.56, 21.266], [7.345, 9.108, 26.921], [1.057, 2.987, 21.796], [3.804, 8.034, 23.104], [7.34, 5.929, 23.145], [10.678, 10.249, 19.817], [0.383, 0.812, 19.226], [9.964, 1.817, 19.192], [8.482, 0.856, 20.627], [3.391, 8.275, 14.922], [3.321, 2.157, 16.93], [4.298, 7.549, 14.886], [5.385, 10.174, 19.011], [1.103, 4.325, 17.834], [10.175, 8.884, 12.901], [8.443, 3.041, 20.155], [8.751, 8.592, 21.822], [0.661, 4.529, 18.858], [8.123, 8.101, 15.769], [1.425, 1.123, 18.572], [9.308, 5.195, 15.696], [7.396, 8.931, 15.41], [7.313, 5.502, 18.818], [0.219, 0.53, 15.868], [8.872, 1.887, 20.064], [3.897, 2.709, 16.083], [5.773, 4.894, 12.556], [9.176, 6.817, 18.368], [0.516, 6.719, 15.324], [0.39, 8.078, 23.407], [4.443, 3.258, 15.228], [10.156, 5.964, 15.508], [2.935, 6.849, 17.711], [6.516, 9.674, 19.23], [1.08, 1.088, 15.319], [9.846, -0.014, 16.414], [5.205, 0.796, 18.383], [5.209, 6.825, 14.857], [2.364, 7.859, 17.637], [6.652, 9.75, 15.045], [6.857, 4.645, 12.886], [8.245, 6.163, 18.599]]}, "run_times": ["melt and quench of 2 cells with the learned potential PET-MAD, 64 runs (180 atoms): 2,877 to 6,051 s each on 4 vCPUs (AMD EPYC, Intel Xeon).", "r²SCAN relaxation, 117 runs (180 atoms): 285 to 1,718 s each on 16 vCPUs (AMD EPYC, Intel Xeon).", "HSE06 single point, 3 runs (180 atoms): 545 to 676 s each on 16 vCPUs (AMD EPYC).", "r²SCAN relaxation, 4 runs (180 atoms): 902 to 1,943 s each on 16 vCPUs (AMD EPYC, Intel Xeon)."]}